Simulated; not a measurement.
{"formula": "ZrAu9", "space_group": "C2/m", "property": "electric field gradients and quadrupole couplings", "method": {"name": "r²SCAN", "program": "dft", "known_error": "These runs use's own PAW data, which differ from the ground state's."}, "notes": ["The gradients are for atoms at rest. Vzz is the tensor's principal value of largest size. A coupling is the size of eQVzz/h, for the isotope's tabulated quadrupole moment Q (Stone, IAEA, INDC(NDS)-0833, 2021). A site's number counts its element's sites in the structure's order.", "Spin–orbit coupling is left out, which can move the gradients at and beside Au. In our tests it moved some heavy elements' by next to nothing, and Bi's in Bi₂Se₃ by over half."], "caution": "Some of these results are doubtful; see the notes after them.", "values": {"sites": {"Zr": {"Vzz_1e21_V_per_m2": 2.76, "asymmetry": 0.82, "isotope": "91Zr", "quadrupole_coupling_size_MHz": 11.7, "highest_NQR_line_MHz": 3.2}, "Au1": {"Vzz_1e21_V_per_m2": -1.88, "asymmetry": 0.54, "Vzz_axis": "along a", "isotope": "197Au", "quadrupole_coupling_size_MHz": 24.9, "highest_NQR_line_MHz": 13.0}, "Au2": {"Vzz_1e21_V_per_m2": 5.52, "asymmetry": 0.19, "Vzz_axis": "along c", "isotope": "197Au", "quadrupole_coupling_size_MHz": 73.0, "highest_NQR_line_MHz": 36.7}, "Au3": {"Vzz_1e21_V_per_m2": 2.21, "asymmetry": 0.02, "Vzz_axis": "at 52° to its shortest bond (to Au)", "isotope": "197Au", "quadrupole_coupling_size_MHz": 29.2, "highest_NQR_line_MHz": 14.6}, "Au4": {"Vzz_1e21_V_per_m2": -6.82, "asymmetry": 0.47, "Vzz_axis": "along c", "isotope": "197Au", "quadrupole_coupling_size_MHz": 90.1, "highest_NQR_line_MHz": 46.7}, "Au5": {"Vzz_1e21_V_per_m2": 4.48, "asymmetry": 0.92, "Vzz_axis": "along b", "isotope": "197Au", "quadrupole_coupling_size_MHz": 59.3, "highest_NQR_line_MHz": 33.6}}}, "structure": {"cell": {"a": 9.242, "b": 4.128, "c": 9.364, "beta": 91.85}, "sites": [["Zr", "2a", 0, 0, 0], ["Au", "2d", 0, 0.5, 0.5], ["Au", "4i", 0.0999, 0, 0.2998], ["Au", "4i", 0.2022, 0, 0.599], ["Au", "4i", 0.298, 0, 0.9022], ["Au", "4i", 0.4065, 0, 0.2002]], "relaxed_in": "r²SCAN", "starting_structure": "a calculated one, made by putting other elements into a structure from the Materials Project or the Crystallography Open Database and relaxing it with the learned potential PET-OMat"}, "ground_state": {"method": "r²SCAN", "program": "dft", "energy_above_hull_meV_per_atom": 23, "magnetic_order": "none"}, "notes_on_the_results": {"notes": ["At Au1, a coarser mesh of k-points changes the gradient by 10%.", "At Au3, a coarser mesh of k-points changes the gradient by 6%.", "By Löwdin's projections in the DFT code, Au2's d orbitals hold 9.74 electrons, and dxy + dx²−y² − (dxz + dyz)/2 − dz² is +0.04, with z along the axis of Vzz; Au4's d orbitals hold 9.65 electrons, and dxy + dx²−y² − (dxz + dyz)/2 − dz² is −0.04, with z along the axis of Vzz; Au5's d orbitals hold 9.69 electrons, and dxy + dx²−y² − (dxz + dyz)/2 − dz² is +0.03, with z along the axis of Vzz. These counts move charge from anions to cations, so they compare only between sites with like neighbours, and to about 0.03 electron. A positive imbalance makes Vzz more positive, but uneven p orbitals, which aren't counted, often outweigh it.", "The gradient at Au1, Au2, Au3, Au4 and Au5 is less sure than the known error says. Those of linear gold(I) were 11 to 38% too small, and those of square-planar gold(III) up to 1.9 mm/s off, most of all where the measured one is near zero.", "At Zr, a coarser mesh of k-points may change the gradient by up to a quarter, or by 0.04 × 10²¹ V/m² where it is small.", "Where the asymmetry is near 1, Vzz's sign and axis say little."]}, "run_times": {"this_property": ["r²SCAN single point with electric field gradients (10 atoms, 2,430 k-points): 52 s on 16 vCPUs (Intel Xeon).", "r²SCAN single point with electric field gradients on a coarser k-mesh as a check (10 atoms, 1,176 k-points): 74 s on 16 vCPUs (Intel Xeon).", "r²SCAN single point (10 atoms, 576 k-points): 20 s on 16 vCPUs (AMD EPYC).", "Together these used 39 vCPU-minutes."]}}